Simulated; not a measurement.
{"property": "binding of a point defect to a dislocation", "host": "ZnO", "host_structure": "wurtzite", "dislocation": "perfect basal screw dislocation", "burgers_vector": "1/3⟨11-20⟩, 3.24 Å long", "line": "⟨11-20⟩", "form": "shuffle set, in the middle of a six-membered ring (rings as seen along the line)", "defect": "O vacancy", "series": ["Substitutes for O, and its vacancy, at the perfect basal screw dislocation (shuffle set) in ZnO, by defect", "O vacancy at the dislocations of ZnO, by dislocation"], "definition": "The defect's energy in the perfect crystal less that at its best place found at the core, each over the same cell without it, so that a positive value means attraction. The defect is defined by the atoms added and removed, and may take any shape. The main value has the Fermi level at the middle of each method's own gap, and on each side the charge that HSE06 makes stable there, among those found. The cores' own bands keep their filling.", "cell": "A periodic cell of 576 atoms, 12.9 Å long along the line, has two straight dislocations of opposite sign. Each lies 16 Å from the nearest other, and the cell was strained to cancel its mean stress, except along the line. They were begun undissociated, and the cell is too small for widely split partials. One dislocation takes the defect.", "method": "Plane-wave PAW DFT in our DFT code, at 0 K, with no vibrations or spin–orbit coupling. Every run has a cutoff of 330 eV (the middle of its fade, and below the program's default for many elements) and Gaussian smearing of 0.01 eV. r²SCAN relaxed the structures, at its own lattice. The values in HSE06 and a dielectric-dependent r²SCAN hybrid (23.0% exact exchange, which is 1/ε∞ in r²SCAN) are single points on those. Each supercell's energy follows our DFT code's search for lower electronic states, magnetic ones included. The reference is a perfect supercell of 576 atoms with the same length along the line. Forces are under 0.02 eV/Å, at the k-point (¼, ¼, ¼). Charged cells have Kumagai and Oba's correction, with r²SCAN's static permittivity (a mean of 9.1), and the two cells are aligned by the potential at the atoms farthest from the cores. A charge counts only where our own test finds its carriers bound to the defect, and not spread through the cell or along a core. A carrier that only a hybrid's own relaxation would trap is missed.", "search": "At the core the learned potential PET-MAD made 58 relaxations, from unlike sites and from random leaps. At each charge of the main search another learned potential relaxed 37 starts. In 80 more in all, a neighbour had filled the vacancy. DFT relaxed 19 structures: the lowest of those and some sites picked for their strain or bonding, and at other charges its own lowest and some with a bond opened. The perfect crystal was searched likewise, with 7 in DFT.", "known_errors": "This kind of calculation missed its small check against measurements. In Si, r²SCAN binds neutral O 44% and neutral B 90% more strongly than measured, and neutral Au 53% more weakly, though measurements average over sites. A weaker check of sites, mostly against images of nitride alloys, passed with 9 of 10: in eight cases in GaN, AlN and diamond (four from one experiment) r²SCAN puts the solute on the observed side of the core, as its size alone would, and in GaN it picks the dislocation that gathers more Al, but not the one that gathers more Mg. Binding energies in other hosts, and the charge levels, are unchecked. In 15 repeats, a cell with 1.8 times the atoms changed r²SCAN's binding by 0.025 eV (3%) on average, and by up to 0.08 eV (20%) for a charged dopant in GaAs. In 5, a longer line changed it by 0.016 eV (1%) on average. In 29 random cases, two searches from different seeds, one twice as wide and neither with exchanges of atoms, gave main values within 0.05 eV in 25. For a vacancy and an interstitial in SiC they differed by 0.6 and 0.7 eV (19 and 66%). In 6 cases the energy at some charge differed by over 0.1 eV, so the other charges and the levels are less sure. On 67 bindings in 14 semiconductors, r²SCAN in VASP differed by 0.024 eV (2%) on average, and at most by 0.18 eV (43%), for Cu in InP. That leaves out five in which VASP ended in another spin state, and those in which it gave no value. In 58 tests of r²SCAN, PBEsol and RPBE on small cells, these settings gave forces within 0.5% of those at 600 eV with the default cores.", "charge": {"at_the_core": 2, "in_the_perfect_crystal": 2}, "binding_energy_eV": {"r²SCAN": 0.91, "HSE06": 0.97, "dielectric-dependent r²SCAN hybrid": 0.99}, "agreement": "All find attraction. They span 0.08 eV, or 8% of their mean size.", "by_charge": {"+2": {"r²SCAN at the core": "6 Zn + 3 O at 2.49–3.11 Å from the defect's middle, 0.0 μB", "r²SCAN in the perfect crystal": "4 Zn at 2.43–2.54 Å from the defect's middle, 0.0 μB", "binding_eV": {"r²SCAN": 0.91, "HSE06": 0.97}}, "+1": {"r²SCAN at the core": "3 Zn at 1.82–2.24 Å from the defect's middle, 1.0 μB", "r²SCAN in the perfect crystal": "4 Zn at 2.05–2.12 Å from the defect's middle, 1.0 μB", "binding_eV": {"r²SCAN": 0.69}}, "0": {"r²SCAN at the core": "3 Zn at 1.63–2.00 Å from the defect's middle, 0.0 μB", "r²SCAN in the perfect crystal": "4 Zn at 1.73–1.74 Å from the defect's middle, 0.0 μB", "binding_eV": {"r²SCAN": 0.24, "HSE06": 0.28}}, "−2": {"r²SCAN at the core": "leaves electrons in a band", "r²SCAN in the perfect crystal": "leaves electrons in a band"}}, "charge_levels": {"about": "Transitions between the charges that count, in eV above the perfect crystal's valence edge, so with no shallow, hydrogen-like ones. HSE06 has only the charges that r²SCAN makes stable, or nearly so, in or near its gap, at the core or in the crystal. The core's are given only within the window in which the clean core stays neutral, as judged by the clean array's bands and by opening a bond to trap two carriers, with like trials of one.", "r²SCAN": {"crystal's_gap": 1.26, "in_the_perfect_crystal": {"+2/0": 0.71}, "window": [0.01, 1.19], "at_the_core": {"+2/0": 1.04}, "binding_eV_with_the_Fermi_level_at_the_window's_ends": [0.91, 0.24]}, "HSE06": {"crystal's_gap": 2.54, "in_the_perfect_crystal": {"+2/0": 1.65}, "window": [0.03, 2.46], "at_the_core": {"+2/0": 1.99}, "binding_eV_with_the_Fermi_level_at_the_window's_ends": [0.97, 0.28]}}, "by_place": {"about": "r²SCAN's binding at each unlike place that it relaxed, with the charge 0 there and in the perfect crystal. It leaves out 1 where the defect didn't hold that charge or the other dislocation changed, which may be lower.", "columns": ["x from the core's middle (Å)", "y", "the clean site's volume (% over the crystal's)", "nearest atoms", "binding (eV)"], "rows": [[-2.0, 1.0, -1.8, "3 Zn at 1.63–2.00 Å from the defect's middle", 0.24], [-0.9, -1.5, -0.6, "3 Zn at 1.53–2.02 Å from the defect's middle", 0.23], [0.8, 1.0, 0.6, "4 Zn at 1.81–2.22 Å from the defect's middle", 0.04], [7.4, 8.8, -0.3, "4 Zn at 1.72–1.74 Å from the defect's middle", 0.01, "between the dislocations"]]}, "structures_in_r²SCAN": {"about": "Of the main states. Atoms are given in Å from the middle of the defect, with z along the line, and at the core y normal to (0001). The crystal's nearest neighbours are 1.97 Å apart.", "clean_core": {"period_ang": 3.24, "in_6.47_ang_of_line": {"rings_of_3_4_5_or_7_atoms": {}, "atoms_without_their_four_usual_neighbours": {}}, "shortest_and_longest_bonds_ang": {"Zn–O": [1.96, 2.06]}, "least_and_greatest_bond_angle_deg": [88, 132]}, "at_the_core": {"ang_from_the_core's_middle": 1.3, "clean_site's_Voronoi_volume_percent_over_the_crystal's": 0.6, "clean_site's_neighbours": {"Zn": 4}, "electron's_potential_energy_at_the_clean_site_over_the_far_atoms'_eV": 0.11, "nearest_atoms": "6 Zn + 3 O at 2.49–3.11 Å from the defect's middle", "ang_off_its_site": 0.0, "host_atoms_that_moved_over_0.3_bonds": 0, "moment_added_to_the_cell_muB": 0.0, "charge_correction_eV": 0.38, "atoms": ["Zn 1.21 0.74 -2.05", "Zn 1.19 0.79 2.07", "Zn -2.19 0.79 1.08", "Zn 0.08 -2.45 -0.98", "O -2.61 0.02 -0.64", "O 0.98 -2.44 0.71", "O 1.01 2.51 -1.34", "Zn -1.77 0.62 -2.40", "Zn 0.02 -1.93 2.44", "O 2.81 0.04 1.42", "Zn 0.08 3.21 0.28", "O -1.77 2.62 0.74", "O -0.06 0.00 3.25", "O -0.01 -0.05 -3.27", "Zn -2.68 -1.93 -0.03", "O 2.92 -0.02 -1.83", "O 1.03 2.68 1.93", "O -1.72 -2.51 1.64", "O -1.73 -2.58 -1.64"]}, "in_the_perfect_crystal": {"nearest_atoms": "4 Zn at 2.43–2.54 Å from the defect's middle", "ang_off_its_site": 0.0, "host_atoms_that_moved_over_0.3_bonds": 0, "moment_added_to_the_cell_muB": 0.0, "charge_correction_eV": 0.39, "atoms": ["Zn 1.16 0.76 2.00", "Zn 1.16 0.76 -2.00", "Zn -2.32 0.76 0.00", "Zn 0.00 -2.54 0.00", "O -1.87 2.60 0.00", "O 0.93 2.60 1.62", "O 0.93 2.60 -1.62", "O 0.95 -2.62 -1.64", "O 0.95 -2.62 1.64", "O -1.90 -2.62 0.00", "Zn 0.00 3.24 0.00", "O -0.02 -0.03 3.24", "O -0.02 -0.03 -3.24", "O 2.83 -0.03 1.61", "O 2.83 -0.03 -1.61", "O -2.81 -0.03 1.64", "O -2.81 -0.03 -1.64"]}}, "run_times": ["r²SCAN relaxation of the host alone in the dipole's cell, with a search for lower electronic states, in our DFT code (576 atoms): 30 s on one H100.", "a search of a defect's sites and shapes, with the learned potential PET-MAD, 2 runs (576 atoms): 331 to 508 s each on 16 vCPUs (AMD EPYC 9755).", "r²SCAN relaxation of the defect in the dipole's cell, with a search for lower electronic states, in our DFT code, 19 runs (575 atoms): 30 to 73 s each on one H100.", "relaxations with a learned potential, and not DFT, 14 runs (575 atoms): 5 to 15 s each on one shared H100.", "HSE06 single point of the defect in the dipole's cell, with a search for lower electronic states, in our DFT code, 2 runs (575 atoms): 63 to 67 s each on one H100.", "HSE06 single point of the host alone in the dipole's cell, with a search for lower electronic states, in our DFT code (576 atoms): 65 s on one H100.", "r²SCAN relaxation of carriers that the clean core traps, in the dipole's cell, with a search for lower electronic states, in our DFT code, 4 runs (576 atoms): 35 to 72 s each on one H100.", "dielectric-dependent r²SCAN hybrid single point of the defect in the dipole's cell, with a search for lower electronic states, in our DFT code (575 atoms): 83 s on one H100.", "dielectric-dependent r²SCAN hybrid single point of the host alone in the dipole's cell, with a search for lower electronic states, in our DFT code (576 atoms): 84 s on one H100.", "r²SCAN relaxation of the host alone in the perfect supercell, with a search for lower electronic states, in our DFT code (576 atoms): 26 s on one H100.", "r²SCAN relaxation of the defect in the perfect supercell, with a search for lower electronic states, in our DFT code, 7 runs (575 atoms): 31 to 86 s each on one H100.", "HSE06 single point of the defect in the perfect supercell, with a search for lower electronic states, in our DFT code, 2 runs (575 atoms): 62 to 65 s each on one H100.", "HSE06 single point of the host alone in the perfect supercell, with a search for lower electronic states, in our DFT code (576 atoms): 68 s on one H100.", "dielectric-dependent r²SCAN hybrid single point of the defect in the perfect supercell, with a search for lower electronic states, in our DFT code (575 atoms): 80 s on one H100.", "dielectric-dependent r²SCAN hybrid single point of the host alone in the perfect supercell, with a search for lower electronic states, in our DFT code (576 atoms): 78 s on one H100."]}